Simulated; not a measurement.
{"formula": "Cs2LiInBi2", "space_group": "Ibam", "property": "electric field gradients and quadrupole couplings", "method": {"name": "r²SCAN+rVV10", "program": "dft", "known_error": "In our tests on 74 crystals, 83 quadrupole couplings of various elements lay typically 10% from the measured ones, and within 25% four times in five, though small ones can be far off."}, "notes": ["The gradients are for atoms at rest. Vzz is the tensor's principal value of largest size. A coupling is the size of eQVzz/h, for the isotope's tabulated quadrupole moment Q (Stone, IAEA, INDC(NDS)-0833, 2021, and for Bi arXiv:2503.19488). The gradients are calculated with harder PAW data than usual, which can change the gradients at elements other than Bi by about a tenth.", "Spin–orbit coupling is left out, which can move the gradients at and beside In and Bi. In our tests it moved some heavy elements' by next to nothing, and Bi's in Bi₂Se₃ by over half.", "The remaining notes are on the crystal's structure and ground state.", "Without spin–orbit coupling, the gap in r²SCAN+rVV10 of a compound of Pb, Bi or Po can be far wider than the real one, as it is in PbTe and Bi₂Te₃.", "With spin–orbit coupling a gap in r²SCAN+rVV10 is usually too narrow, so it needn't be nearer the real one than the gap without."], "caution": "Some of these results are doubtful; see the notes after them.", "values": {"sites": {"Cs": {"Vzz_1e21_V_per_m2": -2.06, "asymmetry": 0.35, "isotope": "133Cs", "quadrupole_coupling_size_MHz": 0.171, "highest_NQR_line_MHz": 0.036}, "Li": {"Vzz_1e21_V_per_m2": -0.057, "asymmetry": 1.0, "isotope": "7Li", "quadrupole_coupling_size_MHz": 0.055, "highest_NQR_line_MHz": 0.032}, "In": {"Vzz_1e21_V_per_m2": 2.85, "asymmetry": 0.13, "isotope": "115In", "quadrupole_coupling_size_MHz": 53.2, "highest_NQR_line_MHz": 8.86}, "Bi": {"Vzz_1e21_V_per_m2": -50.3, "asymmetry": 0.17, "Vzz_axis": "at 88° to its shortest bond (to In)", "isotope": "209Bi", "quadrupole_coupling_size_MHz": 513, "highest_NQR_line_MHz": 85.4}}}, "structure": {"cell": {"a": 7.191, "b": 17.571, "c": 7.243}, "sites": [["Cs", "8j", 0.2412, 0.1716, 0], ["Li", "4a", 0, 0, 0.25], ["In", "4b", 0.5, 0, 0.25], ["Bi", "8j", 0.2411, 0.4074, 0]], "relaxed_in": "r²SCAN+rVV10", "starting_structure": "a calculated one, made by putting other elements into a structure from the Materials Project or the Crystallography Open Database and relaxing it with the learned potential PET-OMat"}, "ground_state": {"method": "r²SCAN+rVV10", "program": "dft", "energy_above_hull_meV_per_atom": 0, "magnetic_order": "none"}, "notes_on_the_results": {"notes": ["By Löwdin's projections, Bi's p orbital along the axis of Vzz holds 1.48 electrons, and the two across it 1.16 each on average. These counts move charge from anions to cations, so they compare only between sites with like neighbours, and to about 0.03 electron. In our tests such counts followed large changes of a gradient, but not always those of about 10%.", "Where the asymmetry is near 1, Vzz's sign and axis say little."]}, "run_times": {"this_property": ["r²SCAN+rVV10 single point with electric field gradients (12 atoms, 96 k-points, 800 eV cutoff): 3.3 min on 4 vCPUs (Intel Xeon).", "r²SCAN+rVV10 single point (12 atoms, 96 k-points): 60 s on 4 vCPUs (Intel Xeon).", "Together these used 17 vCPU-minutes."]}}